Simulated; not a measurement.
{"formula": "Ba2SeS", "space_group": "R-3m", "property": "Seebeck coefficient against doping and temperature", "of": {"carriers": "holes"}, "method": {"name": "Boltzmann equation at a constant relaxation time, on HSE06's bands with spin–orbit coupling, as our own script fitted them to its levels and r²SCAN's", "program": "The DFT code and BoltzTraP2 26.3.1", "known_error": "In our only tests with gaps over 1 eV in r²SCAN, on three oxides and TiCoSb, whose gaps reach 2.2 eV, it fell short of all 14 measured coefficients, typically by a third."}, "notes": ["BoltzTraP2 interpolated the bands from 219 k-points that symmetry leaves distinct, and misses further points near the edges by about 1 meV.", "Each mass is that of one parabolic band with as many holes and the same conductivity or Seebeck coefficient.", "The values without an axis are for grains of all orientations side by side.", "While one sign of carrier conducts, the coefficient depends on how the relaxation time changes with energy, and not on its length. The second set of values has scattering in proportion to the density of states, which in doped crystals missed measurements by more, nearly always falling short, and sometimes had the wrong sign.", "Doping only moves the Fermi level in the static crystal's bands, which is crude at 10²¹ per cm³. Phonon drag and polarons are left out, and whether the crystal can be so doped or so heated isn't calculated.", "The remaining notes are on the crystal's structure and ground state.", "The gap in r²SCAN+rVV10 is typically 20 to 30% too narrow, by our tests."], "structure": {"cell": {"a": 4.595, "c": 22.526}, "sites": [["Ba", "6c", 0, 0, 0.2473], ["Se", "3a", 0, 0, 0], ["S", "3b", 0, 0, 0.5]], "relaxed_in": "r²SCAN+rVV10", "starting_structure": "a calculated one from the Alexandria database"}, "values": {"net_doping_per_cm3": [1e+18, 1e+19, 1e+20, 1e+21], "seebeck_coefficient_microvolt_per_K": {"300 K": [529, 336, 170, 90], "600 K": [676, 479, 292, 145], "900 K": [754, 556, 361, 184]}, "seebeck_coefficient_with_scattering_by_density_of_states_microvolt_per_K": {"300 K": [417, 229, 89, 11], "600 K": [552, 355, 173, 48], "900 K": [634, 436, 244, 87]}, "seebeck_coefficient_by_axis_microvolt_per_K": {"a": {"300 K": [525, 333, 169, 91], "600 K": [677, 480, 293, 147], "900 K": [756, 558, 363, 187]}, "c": {"300 K": [538, 344, 172, 88], "600 K": [676, 478, 290, 140], "900 K": [749, 551, 356, 178]}}, "conductivity_over_relaxation_time_1e18_per_ohm_m_s": {"300 K": [0.032, 0.32, 3.1, 25], "600 K": [0.028, 0.28, 2.7, 23], "900 K": [0.023, 0.23, 2.3, 20]}, "conductivity_over_relaxation_time_by_axis_1e18_per_ohm_m_s": {"a": {"300 K": [0.034, 0.34, 3.2, 26], "600 K": [0.029, 0.29, 2.8, 24], "900 K": [0.024, 0.24, 2.4, 21]}, "c": {"300 K": [0.029, 0.29, 2.9, 24], "600 K": [0.026, 0.26, 2.5, 21], "900 K": [0.021, 0.21, 2.1, 18]}}, "fermi_level_below_the_valence_band_top_eV": {"300 K": [-0.08, -0.02, 0.06, 0.2], "600 K": [-0.24, -0.12, 0.0, 0.17], "900 K": [-0.45, -0.27, -0.09, 0.12]}, "conductivity_mass_in_electron_masses": {"300 K": [0.87, 0.88, 0.92, 1.1], "600 K": [1.0, 1.0, 1.0, 1.2], "900 K": [1.2, 1.2, 1.2, 1.4]}, "seebeck_mass_in_electron_masses": {"300 K": [1.3, 1.4, 1.6, 3.2], "600 K": [2.1, 2.1, 2.2, 2.9], "900 K": [2.5, 2.5, 2.6, 2.8]}, "highest_power_factor_over_relaxation_time_1e10_W_per_m_K2_s": {"300 K": 21, "600 K": 49, "900 K": 69}, "doping_at_that_power_factor_per_cm3": {"300 K": 1e+21, "600 K": 1e+21, "900 K": 1e+21}, "seebeck_coefficient_at_that_power_factor_microvolt_per_K": {"300 K": 90, "600 K": 145, "900 K": 184}, "with_a_coefficient_of_at_least_100_microvolt_per_K": {"highest_power_factor_over_relaxation_time_1e10_W_per_m_K2_s": {"300 K": 15}, "doping_at_that_power_factor_per_cm3": {"300 K": 5e+20}, "seebeck_coefficient_at_that_power_factor_microvolt_per_K": {"300 K": 101}}, "gap_of_these_bands_eV": 2.78}, "ground_state": {"method": "r²SCAN+rVV10", "program": "dft", "energy_above_hull_meV_per_atom": 4, "magnetic_order": "none"}, "notes_on_the_results": {"notes": ["The bands are r²SCAN's, corrected by a fit to HSE06's own levels at 56 k-points. Near the edges the fit misses a point that is left out of it by about 1 meV, on average.", "The bands have a gap of 2.78 eV, against a gap of 2.31 eV in r²SCAN with spin–orbit coupling.", "Within 0.3 eV of their top, the valence bands have maxima at Γ (one valley), at Γ (one valley, 0.05 eV lower) and at the zone-boundary point k = (0, 0.5, 1) (3 valleys, 0.19 eV lower). Here k is in the reciprocal axes of the conventional cell. Valleys with a barrier of under 15 meV between them count as one.", "The highest power factor is sought among the dopings of 10¹⁷ to 10²¹ per cm³ that give the coefficient the carriers' own sign, and leave the Fermi level within 0.5 eV of the gap. At 300, 600 and 900 K it is still rising at one of those limits. At 300 K its coefficient is under 100 μV/K in size, so the carriers' own conduction of heat would leave a poor thermoelectric."]}, "run_times": {"this_property": ["r²SCAN single point, 2 runs (4 atoms): 4 s (64 k-points) and 5 s (256 k-points) on 4 vCPUs (AMD EPYC).", "r²SCAN single point with band energies, 2 runs (4 atoms, 64 k-points): 5 s (bands at 9 k-points) and 6 s (bands at 48 k-points) on 4 vCPUs (AMD EPYC).", "r²SCAN+SOC single point with band energies, 3 runs (4 atoms, 64 k-points): from 7 s (bands at 4 k-points) to 13 s (bands at 35 k-points) on 4 vCPUs (AMD EPYC), summing to 29 s.", "r²SCAN+SOC single point with band energies, 2 runs (4 atoms, 64 k-points, bands at 108 k-points): 9 to 13 s each on 16 vCPUs (AMD EPYC).", "Gaussian-process model of a hybrid's correction to the bands, 3 runs: 1 to 2 s each on 4 vCPUs (AMD EPYC), summing to 5 s.", "HSE06+SOC single point with band energies, 2 runs (4 atoms, 32 k-points, light settings): 46 s (bands at 20 k-points) and 81 s (bands at 28 k-points) on 16 vCPUs (AMD EPYC).", "BoltzTraP2, band interpolation and Boltzmann transport (4 atoms, 6 bands, 219 irreducible k-points): 5 s on 4 vCPUs (AMD EPYC).", "BoltzTraP2, band interpolation and search for valleys (4 atoms, 6 bands, 219 irreducible k-points): 3 s on 4 vCPUs (AMD EPYC).", "Together these used 44 vCPU-minutes."]}}